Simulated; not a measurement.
{"formula": "Ti3TeO8", "space_group": "P1", "property": "spin–orbit splittings at the band edges", "method": {"name": "r²SCAN with spin–orbit coupling", "program": "dft", "known_error": "In our tests on 11 semiconductors with no atom heavier than tellurium, r²SCAN's split-off energies were typically 5% under the measured ones (in Carrier and Wei, arXiv:cond-mat/0403409), while its gaps are usually too narrow, and its spin splittings have had only one test against measurement (Sakano et al., arXiv:1205.3005)."}, "notes": ["The bands, and so the gap, were made self-consistent with spin–orbit coupling, with no atom moved.", "Coordinates of k are in the reciprocal axes of the conventional cell.", "The remaining notes are on the crystal's structure and ground state.", "In a wide-gap oxide of Ti, V, Nb, Ta, Mo or W, the gap in r²SCAN is typically 0 to 15% below the measured edge of absorption, by our tests."], "values": {"r²SCAN_gap_without_the_coupling_eV": 3.69, "r²SCAN_gap_with_the_coupling_eV": 3.68, "valence_top_at": "zone-boundary point k = (0, 0.5, 0)", "conduction_bottom_at": "near k = (0.15, 0.08, −0.46)", "valence_spin_splitting_meV": 0, "valence_spin_splitting_coefficient_α_eV_Å": "under 0.05", "conduction_spin_splitting_meV": 20}, "structure": {"cell": {"a": 5.385, "b": 5.452, "c": 7.682, "alpha": 84.19, "beta": 85.38, "gamma": 76.59}, "sites": [["Ti", "1a", 0, 0, 0], ["Ti", "1a", 0.1795, 0.4974, 0.7524], ["Ti", "1a", 0.4777, 1.0038, 0.2561], ["Te", "1a", 0.7536, 0.4003, 0.4919], ["O", "1a", 0.0982, 0.1935, 0.8117], ["O", "1a", 0.0973, 0.678, 0.9435], ["O", "1a", 0.1498, 0.0395, 0.1947], ["O", "1a", 0.5214, 0.4858, 0.6837], ["O", "1a", 0.4903, 0.2165, 0.4125], ["O", "1a", 0.6211, 0.6725, 0.3305], ["O", "1a", 0.6591, 0.0794, 0.0567], ["O", "1a", 0.971, 0.624, 0.5826]], "relaxed_in": "r²SCAN", "starting_structure": "a calculated one from the Alexandria database"}, "ground_state": {"method": "r²SCAN", "program": "dft", "energy_above_hull_meV_per_atom": 137, "magnetic_order": "none"}, "notes_on_the_results": {"notes": ["Without the coupling, neither edge is a threefold level that lies clear of the other bands, so no split-off energy is given.", "Spins at the valence edge: the band's two branches lie within 1 meV of each other. Near the zone-boundary point k = (0, 0.5, 0) they have no splitting that is linear in k, or one with a coefficient under 0.05 eV Å. The fit gives about 0.026, which is too small to be resolved here.", "Spins at the conduction edge: the band's two branches lie 20 meV apart. The edge lies 0.180 Å⁻¹ from the zone-boundary point k = (0, 0, 0.5), where time reversal makes them meet, and 31 meV lower than the band there. That is more than the splitting, so the edge has been moved by something else, and no linear coefficient describes it. Close to that point the band's branches part by 2αk, with α of 0.17 eV Å roughly along [1 3 1], 0.08 roughly along [3 −2 1], and next to nothing at right angles to both, which doesn't count as the edge's."]}, "run_times": {"this_property": ["r²SCAN+SOC single point with band energies (12 atoms, 60 k-points, with a search for the band edges over many further k-points): 39 s on 16 vCPUs (AMD EPYC)."]}}